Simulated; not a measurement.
{"formula": "Rb3Er(PO4)2", "space_group": "P-3m1", "property": "quasiparticle band gap", "method": {"name": "G₀W₀ from r²SCAN, without phonons or spin–orbit coupling", "program": "our DFT code", "known_error": "In our tests on five crystals with 4f electrons in the core, to which it gave 4 to 7 eV, G₀W₀ from r²SCAN lay 0.4 to 2.2 eV above the measured gap, mostly an edge of absorption, which real 4f levels can lower."}, "notes": ["The 4f electrons of Er are held in the core, so this is the gap between the other bands, and any 4f level inside it is missed. There is no harder PAW file with that core, so every run has the usual one for Er.", "Excitons absorb light below this gap: by some tens of meV in a covalent semiconductor, by up to several tenths of an eV in an oxide, and by 1 to 4 eV where molecular ions or separate groups, such as NO₂⁻ or VO₄³⁻, hold them.", "Our DFT code gives the quasiparticle levels, and our own scripts extrapolate them in plane waves and k-points and interpolate them onto a denser mesh of k-points.", "The remaining notes are on the crystal's structure and ground state.", "Er is calculated as trivalent, with its 4f electrons held in the core, so their moment and levels are left out. Its PAW file is pslibrary's, regenerated with an added f projector that was set by agreement with VASP."], "structure": {"cell": {"a": 5.669, "c": 8.073}, "sites": [["Rb", "1a", 0, 0, 0], ["Rb", "2d", "1/3", "2/3", 0.2485], ["Er", "1b", 0, 0, 0.5], ["P", "2d", "1/3", "2/3", 0.7241], ["O", "2d", "1/3", "2/3", 0.9116], ["O", "6i", 0.1848, 0.8152, 0.6577]], "relaxed_in": "r²SCAN", "starting_structure": "a calculated one from the Open Quantum Materials Database"}, "values": {"band_gap_eV": 8.03, "gap_type": "indirect", "valence_top_at": "A", "conduction_bottom_at": "Γ", "least_direct_gap_eV": 8.23, "least_direct_gap_at": "Γ", "numerical_error_eV": 0.1, "quasiparticle_weight_at_valence_top": 0.8, "quasiparticle_weight_at_conduction_bottom": 0.88, "gap_between_the_same_states_in_r²SCAN_eV": 5.57, "gap_between_the_same_states_with_bare_exchange_eV": 14.9}, "ground_state": {"method": "r²SCAN", "program": "our DFT code", "energy_above_hull_meV_per_atom": 0, "band_gap_eV": 5.57, "magnetic_order_without_4f_moments": "none"}, "notes_on_the_results": {"notes": ["On 36 k-points, with the screening and the empty bands cut off at 100 eV, G₀W₀'s gap is an unconverged 7.37 eV. Extrapolating the mesh, from 18 and 36 points, changes that by −0.01 eV. Extrapolating the basis, by runs with harder PAW files and cutoffs of up to 260 eV on a coarser mesh, and by a remainder that is fitted to higher cutoffs in small cells, changes it by +0.67 eV. The numerical error is about ±0.10 eV, mostly from the basis.", "Leaving out phonons usually makes so wide a gap wider than the real one, but G₀W₀ itself can fall short here, and the two errors then partly cancel: against measured gaps with the phonons' narrowing removed, G₀W₀ from r²SCAN was 0.3 eV too narrow in MgO and 0.9 in LiF."]}, "run_times": {"this_property": ["Our DFT code, G₀W₀@r²SCAN quasiparticle energies with their ground state, 4 runs (14 atoms): from 15 s (6 k-points, 558 bands, 100 eV screening cutoff) to 49 s (6 k-points, 1,129 bands, 165 eV screening cutoff) on 4 vCPUs, summing to 1.8 min.", "Our DFT code, G₀W₀@r²SCAN quasiparticle energies with their ground state, 2 runs (14 atoms): 11 s (36 k-points, 558 bands, 100 eV screening cutoff) and 66 s (6 k-points, 2,187 bands, 260 eV screening cutoff) on 16 vCPUs (AMD EPYC).", "Our DFT code, r²SCAN single point with band energies (14 atoms, 48 k-points, bands at 7 k-points): 9 s on 4 vCPUs (Intel Xeon).", "Together these used 28 vCPU-minutes."]}}